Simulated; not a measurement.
{"material": "amorphous Si₀.₉Ga₀.₁O₁.₄₂N₀.₃₅ on Ga₂AsSb", "family": "amorphous insulators on silicon, germanium and other cubic channels", "design": {"channel": "Ga2AsSb", "host": "Si", "guest": "Ga", "share": 0.1, "nitrogen": 0.2}, "what": "one periodic stack of amorphous Si₀.₉Ga₀.₁O₁.₄₂N₀.₃₅ and Ga₂AsSb(001), with two interfaces", "formula": "Ga54As20N24O93Sb20Si54", "method": "A stack is periodic, with two abrupt interfaces on Ga₂AsSb(001), and has no native oxide, interlayer, hydrogen or fixed charge. Both of the channel's faces end in Ga. The insulator has just enough extra anions to take the electrons of the faces' cut bonds. The channel is an unstrained, ordered cell of eight atoms, and not a random alloy. The insulator was melted and quenched between the faces by the learned potential PET-MAD, with every mass set to 25 u, under restraints that keep the channel whole, its back bonds free of anions, the anions apart and the film unpolarised. Then r²SCAN relaxed it for up to about eight steps at one k-point, with the channel's inner planes held, and lined up the two sides by the potentials at their atoms. The insulator's edges are medians over 5 cells of the glass alone, which PET-MAD quenched and r²SCAN relaxed. They are from PBE0 with 1/ε∞ of exact exchange, in one snapshot of PET-MAD's zero-point and 300 K vibrations. The channel's edges are HSE06's at r²SCAN's lattice, with the valence edge raised as spin–orbit coupling raises r²SCAN's. The code is our DFT code, but for the channel's lattice and spin–orbit shift and the glass's ε∞, which are VASP's.", "check_against_measurements": {"summary": "This method failed its check, against internal photoemission from one group on 12 channels and photoemission from seven groups on silicon. Between channels, a change in the insulator's conduction edge over the channel's valence edge was 0.68 eV off (root mean square), where 0.5 was allowed and predicting no change gives 0.70. A change of insulator was 0.69 eV off for electrons, against 0.64, and 0.87 for holes, against 0.92. Without silica, both were about twice as far off as predicting no change. Against internal photoemission, the conduction edges of insulators other than silica lay 0.5 eV too low on silicon, on average, and 0.5 eV too high on germanium. Barriers for holes were 0.7 eV too high on average, and Al₂O₃'s and HfO₂'s on silicon 0.9 to 2.3 eV too high. Nine of the alloy channels weren't compared, SiGe among them. The channel's gap, which the barrier for electrons subtracts, is unchecked, as are the density, the permittivity and the bonds.", "properties": {}}, "caveats": ["The potential feels no long-range field, and it sets where the ions near the interface end up, and so the interface's dipole. Melting eight pairs again in r²SCAN moved their mean barriers by up to 0.7 eV, and the standard errors leave that out.", "A stack has a gap if r²SCAN gives it over 0.3 eV at its one k-point. The others are averaged in, and the mean is unsound if they are the majority.", "By our own rule, a cell is partly crystallised if its cations' strongest Bragg peak is over half a perfect crystal's. Glassy ones have 0.15 to 0.4 of it, and some lie between.", "The hybrid's gaps of these glasses can miss those of real films by about 2 eV either way. Silica's is 9.9 eV against a measured 8.9 (Afanas'ev and Stesmans, 2000)."], "this_stack": {"electron_barrier_ev": null, "hole_barrier_ev": null, "r2scan_gap_at_one_k_point_ev": 0.086}, "mean_of_all_stacks": {"electron_barrier_ev": null, "hole_barrier_ev": null, "percent_with_a_gap": 40.0}, "partly_crystallised": false, "strongest_bragg_peak_of_the_cations": 0.143, "mean_atom_of_the_channel_faces": {"bonds_to_insulator_anions": 1.688, "bonds_to_insulator_cations": 0.062, "bonds_along_the_face": 0.125, "share_with_under_four_bonds": 0.25}, "largest_force_left_ev_angstrom": 0.07, "quench_ps": 13.8, "structure_from_learned_potential": {"lattice_angstrom": [[11.814, 0.0, 0.0], [0.0, 11.814, 0.0], [0.0, 0.0, 34.374]], "sites_fractional": [["Ga", 0.007, 0.9884, 0.4286], ["Ga", 0.3041, 0.327, 0.4244], ["Ga", 0.0251, 0.511, 0.4317], ["Ga", 0.2455, 0.7995, 0.4343], ["Ga", 0.4823, 0.9774, 0.4204], ["Ga", 0.7137, 0.257, 0.4228], ["Ga", 0.4354, 0.4866, 0.4376], ["Ga", 0.7616, 0.7943, 0.4212], ["As", 0.1306, 0.3861, 0.3861], ["Sb", 0.3723, 0.1401, 0.3856], ["As", 0.1213, 0.8795, 0.3826], ["Sb", 0.3642, 0.6448, 0.3904], ["As", 0.6092, 0.397, 0.3873], ["Sb", 0.8769, 0.1353, 0.3903], ["As", 0.6279, 0.8896, 0.3789], ["Sb", 0.8781, 0.6304, 0.3885], ["Ga", 0.0137, 0.2555, 0.3452], ["Ga", 0.2426, 0.0077, 0.3436], ["Ga", 0.0093, 0.7481, 0.343], ["Ga", 0.2462, 0.5128, 0.3447], ["Ga", 0.5136, 0.2541, 0.3437], ["Ga", 0.749, 0.0129, 0.3419], ["Ga", 0.509, 0.7475, 0.3444], ["Ga", 0.7415, 0.5045, 0.3451], ["As", 0.125, 0.125, 0.3007], ["Sb", 0.375, 0.375, 0.3007], ["As", 0.125, 0.625, 0.3007], ["Sb", 0.375, 0.875, 0.3007], ["As", 0.625, 0.125, 0.3007], ["Sb", 0.875, 0.375, 0.3007], ["As", 0.625, 0.625, 0.3007], ["Sb", 0.875, 0.875, 0.3007], ["Ga", 0.0087, 0.0, 0.2578], ["Ga", 0.2413, 0.25, 0.2578], ["Ga", 0.0087, 0.5, 0.2578], ["Ga", 0.2413, 0.75, 0.2578], ["Ga", 0.5087, 0.0, 0.2578], ["Ga", 0.7413, 0.25, 0.2578], ["Ga", 0.5087, 0.5, 0.2578], ["Ga", 0.7413, 0.75, 0.2578], ["As", 0.125, 0.375, 0.2148], ["Sb", 0.375, 0.125, 0.2148], ["As", 0.125, 0.875, 0.2148], ["Sb", 0.375, 0.625, 0.2148], ["As", 0.625, 0.375, 0.2148], ["Sb", 0.875, 0.125, 0.2148], ["As", 0.625, 0.875, 0.2148], ["Sb", 0.875, 0.625, 0.2148], ["Ga", 0.0087, 0.25, 0.1718], ["Ga", 0.2413, 0.0, 0.1718], ["Ga", 0.0087, 0.75, 0.1718], ["Ga", 0.2413, 0.5, 0.1718], ["Ga", 0.5087, 0.25, 0.1718], ["Ga", 0.7413, 0.0, 0.1718], ["Ga", 0.5087, 0.75, 0.1718], ["Ga", 0.7413, 0.5, 0.1718], ["As", 0.125, 0.125, 0.1289], ["Sb", 0.375, 0.375, 0.1289], ["As", 0.125, 0.625, 0.1289], ["Sb", 0.375, 0.875, 0.1289], ["As", 0.625, 0.125, 0.1289], ["Sb", 0.875, 0.375, 0.1289], ["As", 0.625, 0.625, 0.1289], ["Sb", 0.875, 0.875, 0.1289], ["Ga", 0.0104, 0.9959, 0.0856], ["Ga", 0.2401, 0.251, 0.0854], ["Ga", 0.0032, 0.4993, 0.0832], ["Ga", 0.2523, 0.7334, 0.0865], ["Ga", 0.5062, 0.0058, 0.0865], ["Ga", 0.7471, 0.2437, 0.0851], ["Ga", 0.5107, 0.5011, 0.0874], ["Ga", 0.7465, 0.7441, 0.0845], ["As", 0.119, 0.3604, 0.0406], ["Sb", 0.3682, 0.1188, 0.0403], ["As", 0.1236, 0.8562, 0.05], ["Sb", 0.3838, 0.6129, 0.0413], ["As", 0.629, 0.3753, 0.0462], ["Sb", 0.8814, 0.1183, 0.0355], ["As", 0.6133, 0.8742, 0.0423], ["Sb", 0.8756, 0.6275, 0.0366], ["Ga", 0.0535, 0.1961, 0.9923], ["Ga", 0.2468, 0.9541, 0.0057], ["Ga", 0.0472, 0.7284, 0.996], ["Ga", 0.2211, 0.5003, 0.9984], ["Ga", 0.5041, 0.2616, 0.0066], ["Ga", 0.7324, 0.9872, 0.0006], ["Ga", 0.4635, 0.7954, 0.9981], ["Ga", 0.7196, 0.5059, 0.9989], ["Si", 0.837, 0.1759, 0.7449], ["N", 0.1208, 0.9816, 0.5483], ["O", 0.3505, 0.2195, 0.662], ["Si", 0.1143, 0.6722, 0.4948], ["O", 0.492, 0.8309, 0.7947], ["N", 0.0516, 0.2598, 0.9417], ["O", 0.2098, 0.2035, 0.5389], ["O", 0.7775, 0.3795, 0.6817], ["O", 0.6483, 0.4979, 0.8339], ["O", 0.5425, 0.5924, 0.8965], ["O", 0.6581, 0.5642, 0.7607], ["O", 0.6433, 0.2145, 0.4661], ["Si", 0.3425, 0.5953, 0.8024], ["O", 0.7936, 0.8237, 0.515], ["O", 0.8689, 0.0889, 0.7808], ["O", 0.7745, 0.6288, 0.6973], ["O", 0.5789, 0.4748, 0.5477], ["O", 0.5404, 0.2635, 0.9572], ["Si", 0.8728, 0.3702, 0.7294], ["O", 0.9156, 0.9659, 0.6602], ["Si", 0.1429, 0.1139, 0.5702], ["Si", 0.7795, 0.6472, 0.6509], ["O", 0.1995, 0.3162, 0.8823], ["O", 0.1675, 0.4038, 0.5622], ["N", 0.4248, 0.6449, 0.5614], ["O", 0.7653, 0.6105, 0.4935], ["Ga", 0.3022, 0.2217, 0.8578], ["O", 0.5579, 0.7729, 0.9467], ["O", 0.9472, 0.2018, 0.8681], ["Si", 0.4949, 0.8874, 0.8387], ["Si", 0.0366, 0.8136, 0.8376], ["Si", 0.1183, 0.7929, 0.6909], ["O", 0.3464, 0.2715, 0.5898], ["O", 0.918, 0.3931, 0.901], ["Ga", 0.2012, 0.1488, 0.4833], ["Si", 0.3516, 0.0683, 0.8073], ["O", 0.2494, 0.5714, 0.6039], ["O", 0.9303, 0.4673, 0.4715], ["Si", 0.3638, 0.7652, 0.6774], ["Si", 0.278, 0.7535, 0.866], ["O", 0.3702, 0.8777, 0.6503], ["Si", 0.8556, 0.4953, 0.924], ["Si", 0.8281, 0.9332, 0.4906], ["O", 0.2401, 0.4013, 0.9551], ["Si", 0.6597, 0.173, 0.5735], ["Si", 0.7013, 0.7294, 0.5015], ["Si", 0.9027, 0.0973, 0.6705], ["O", 0.6479, 0.6368, 0.6373], ["O", 0.5939, 0.2415, 0.676], ["N", 0.175, 0.8391, 0.8476], ["O", 0.6296, 0.1567, 0.8986], ["O", 0.9618, 0.768, 0.8734], ["O", 0.3089, 0.7078, 0.7758], ["Si", 0.1627, 0.9405, 0.5025], ["Si", 0.4945, 0.7741, 0.556], ["O", 0.0272, 0.1532, 0.6782], ["N", 0.9762, 0.3956, 0.689], ["Ga", 0.9427, 0.0482, 0.8691], ["O", 0.52, 0.3898, 0.7822], ["O", 0.5676, 0.9738, 0.6635], ["Si", 0.384, 0.5937, 0.6068], ["O", 0.9397, 0.8989, 0.7545], ["N", 0.1624, 0.8062, 0.485], ["O", 0.4234, 0.0612, 0.611], ["N", 0.3773, 0.8774, 0.444], ["N", 0.8593, 0.5434, 0.6306], ["O", 0.4691, 0.551, 0.4847], ["O", 0.1854, 0.6102, 0.5297], ["O", 0.6679, 0.3914, 0.6215], ["O", 0.3944, 0.8246, 0.8633], ["O", 0.1297, 0.0472, 0.9811], ["Si", 0.8874, 0.5566, 0.5042], ["Si", 0.1673, 0.3283, 0.9263], ["O", 0.2525, 0.2816, 0.4714], ["N", 0.0791, 0.0155, 0.897], ["O", 0.2328, 0.7237, 0.6821], ["Si", 0.2775, 0.7159, 0.9551], ["O", 0.8187, 0.4427, 0.9652], ["N", 0.4251, 0.6561, 0.6512], ["O", 0.8653, 0.4926, 0.7497], ["O", 0.7331, 0.017, 0.4742], ["N", 0.9311, 0.3602, 0.6069], ["O", 0.7873, 0.7743, 0.9213], ["N", 0.3142, 0.9587, 0.7718], ["Ga", 0.6587, 0.1014, 0.6663], ["O", 0.6112, 0.7302, 0.536], ["O", 0.5123, 0.8552, 0.594], ["Si", 0.5686, 0.4027, 0.5883], ["O", 0.935, 0.6082, 0.9269], ["Si", 0.6296, 0.4951, 0.8801], ["O", 0.2676, 0.1081, 0.7184], ["O", 0.2916, 0.0065, 0.503], ["Si", 0.3382, 0.1644, 0.6198], ["Si", 0.9586, 0.7644, 0.7582], ["O", 0.4788, 0.5989, 0.8033], ["N", 0.0003, 0.1363, 0.5748], ["N", 0.5076, 0.0292, 0.4726], ["N", 0.3247, 0.8446, 0.9751], ["N", 0.9609, 0.2569, 0.7416], ["O", 0.8365, 0.7065, 0.7625], ["Si", 0.2948, 0.2352, 0.7046], ["O", 0.0244, 0.7389, 0.7987], ["Si", 0.162, 0.5408, 0.5695], ["O", 0.8011, 0.0117, 0.885], ["O", 0.3923, 0.6344, 0.9514], ["N", 0.0099, 0.9613, 0.8274], ["O", 0.1618, 0.9104, 0.7105], ["Si", 0.5276, 0.6354, 0.941], ["N", 0.1737, 0.6426, 0.9792], ["N", 0.2492, 0.073, 0.8427], ["O", 0.2388, 0.7352, 0.9104], ["Si", 0.5781, 0.5093, 0.794], ["Si", 0.6249, 0.0936, 0.4885], ["Si", 0.5378, 0.5636, 0.6515], ["Si", 0.9353, 0.2596, 0.91], ["Si", 0.8971, 0.2257, 0.5932], ["O", 0.6267, 0.0991, 0.535], ["O", 0.6068, 0.8761, 0.865], ["N", 0.105, 0.0335, 0.4684], ["Si", 0.3896, 0.3429, 0.7787], ["O", 0.4671, 0.0198, 0.8281], ["Si", 0.9214, 0.4959, 0.5886], ["Si", 0.0444, 0.2736, 0.7018], ["O", 0.3739, 0.3096, 0.7327], ["O", 0.0326, 0.7273, 0.7205], ["O", 0.832, 0.1877, 0.9328], ["O", 0.5985, 0.5645, 0.9722], ["N", 0.3593, 0.2208, 0.8043], ["N", 0.7949, 0.109, 0.7026], ["Ga", 0.0681, 0.9503, 0.9436], ["O", 0.6946, 0.997, 0.9479], ["O", 0.4137, 0.2237, 0.8947], ["Si", 0.7796, 0.5968, 0.743], ["Si", 0.9782, 0.0056, 0.7806], ["O", 0.1332, 0.6058, 0.4534], ["Si", 0.5361, 0.2543, 0.9101], ["O", 0.4318, 0.8519, 0.5236], ["O", 0.9357, 0.9011, 0.5888], ["O", 0.2876, 0.6302, 0.8445], ["O", 0.9803, 0.66, 0.5063], ["O", 0.7489, 0.531, 0.8981], ["O", 0.1767, 0.3024, 0.7017], ["Si", 0.279, 0.3282, 0.5543], ["Si", 0.7404, 0.0958, 0.9153], ["O", 0.9089, 0.0026, 0.5191], ["Si", 0.477, 0.9442, 0.63], ["O", 0.8311, 0.7684, 0.638], ["O", 0.5639, 0.273, 0.5732], ["Si", 0.8885, 0.4149, 0.6521], ["O", 0.0958, 0.0546, 0.7627], ["O", 0.0371, 0.5677, 0.5842], ["Si", 0.3826, 0.8244, 0.7656], ["Si", 0.1526, 0.9815, 0.8566], ["O", 0.3661, 0.4191, 0.5349], ["Si", 0.6436, 0.3626, 0.6681], ["O", 0.0537, 0.8052, 0.6491], ["O", 0.6611, 0.0985, 0.6115], ["O", 0.657, 0.7695, 0.4592], ["O", 0.8869, 0.8899, 0.4489], ["Si", 0.9194, 0.7446, 0.9183], ["Si", 0.9342, 0.8569, 0.6339], ["Ga", 0.6616, 0.8529, 0.9132], ["O", 0.5847, 0.372, 0.8924], ["O", 0.211, 0.1159, 0.6104], ["O", 0.3137, 0.4622, 0.7898], ["O", 0.7633, 0.2933, 0.7497], ["N", 0.4735, 0.4812, 0.615], ["Si", 0.4599, 0.5261, 0.5306], ["O", 0.8569, 0.168, 0.6333], ["O", 0.8649, 0.4973, 0.546], ["Si", 0.4082, 0.9369, 0.4881], ["N", 0.9968, 0.8168, 0.9531], ["Si", 0.208, 0.0051, 0.7406], ["Si", 0.9785, 0.9976, 0.5592], ["O", 0.4157, 0.7997, 0.7199], ["O", 0.788, 0.2232, 0.5643], ["O", 0.5736, 0.4722, 0.6849]]}, "structure_after_r2scan": {"lattice_angstrom": [[11.814, 0.0, 0.0], [0.0, 11.814, 0.0], [0.0, 0.0, 34.374]], "sites_fractional": [["Ga", 0.0059, 0.98, 0.4307], ["Ga", 0.3017, 0.3179, 0.4269], ["Ga", 0.0262, 0.5029, 0.4337], ["Ga", 0.2403, 0.7907, 0.4364], ["Ga", 0.4851, 0.9645, 0.4221], ["Ga", 0.7123, 0.2524, 0.4254], ["Ga", 0.4354, 0.4736, 0.4409], ["Ga", 0.7624, 0.7865, 0.4219], ["As", 0.1324, 0.3827, 0.3866], ["Sb", 0.375, 0.1332, 0.3879], ["As", 0.1217, 0.8744, 0.3829], ["Sb", 0.3703, 0.6371, 0.3917], ["As", 0.609, 0.3931, 0.3883], ["Sb", 0.8786, 0.1328, 0.3922], ["As", 0.6306, 0.8853, 0.3792], ["Sb", 0.8804, 0.6244, 0.3897], ["Ga", 0.0134, 0.2539, 0.3459], ["Ga", 0.2434, 0.0063, 0.3446], ["Ga", 0.0073, 0.7443, 0.3434], ["Ga", 0.245, 0.5115, 0.345], ["Ga", 0.5123, 0.2511, 0.3445], ["Ga", 0.7504, 0.0139, 0.3428], ["Ga", 0.5089, 0.7465, 0.3448], ["Ga", 0.7415, 0.5022, 0.3459], ["As", 0.125, 0.125, 0.3007], ["Sb", 0.375, 0.375, 0.3007], ["As", 0.125, 0.625, 0.3007], ["Sb", 0.375, 0.875, 0.3007], ["As", 0.625, 0.125, 0.3007], ["Sb", 0.875, 0.375, 0.3007], ["As", 0.625, 0.625, 0.3007], ["Sb", 0.875, 0.875, 0.3007], ["Ga", 0.0087, 0.0, 0.2578], ["Ga", 0.2413, 0.25, 0.2578], ["Ga", 0.0087, 0.5, 0.2578], ["Ga", 0.2413, 0.75, 0.2578], ["Ga", 0.5087, 0.0, 0.2578], ["Ga", 0.7413, 0.25, 0.2578], ["Ga", 0.5087, 0.5, 0.2578], ["Ga", 0.7413, 0.75, 0.2578], ["As", 0.125, 0.375, 0.2148], ["Sb", 0.375, 0.125, 0.2148], ["As", 0.125, 0.875, 0.2148], ["Sb", 0.375, 0.625, 0.2148], ["As", 0.625, 0.375, 0.2148], ["Sb", 0.875, 0.125, 0.2148], ["As", 0.625, 0.875, 0.2148], ["Sb", 0.875, 0.625, 0.2148], ["Ga", 0.0087, 0.25, 0.1718], ["Ga", 0.2413, 0.0, 0.1718], ["Ga", 0.0087, 0.75, 0.1718], ["Ga", 0.2413, 0.5, 0.1718], ["Ga", 0.5087, 0.25, 0.1718], ["Ga", 0.7413, 0.0, 0.1718], ["Ga", 0.5087, 0.75, 0.1718], ["Ga", 0.7413, 0.5, 0.1718], ["As", 0.125, 0.125, 0.1289], ["Sb", 0.375, 0.375, 0.1289], ["As", 0.125, 0.625, 0.1289], ["Sb", 0.375, 0.875, 0.1289], ["As", 0.625, 0.125, 0.1289], ["Sb", 0.875, 0.375, 0.1289], ["As", 0.625, 0.625, 0.1289], ["Sb", 0.875, 0.875, 0.1289], ["Ga", 0.0098, 0.9962, 0.0856], ["Ga", 0.2412, 0.2486, 0.0854], ["Ga", 0.0033, 0.4977, 0.083], ["Ga", 0.2525, 0.7334, 0.087], ["Ga", 0.5068, 0.0061, 0.0861], ["Ga", 0.7479, 0.2427, 0.085], ["Ga", 0.5122, 0.5001, 0.0878], ["Ga", 0.7467, 0.7443, 0.0846], ["As", 0.1198, 0.3589, 0.0411], ["Sb", 0.367, 0.117, 0.0396], ["As", 0.1229, 0.8546, 0.0509], ["Sb", 0.3854, 0.6131, 0.0413], ["As", 0.6294, 0.3753, 0.0469], ["Sb", 0.882, 0.1178, 0.0358], ["As", 0.6124, 0.8719, 0.0426], ["Sb", 0.8748, 0.626, 0.037], ["Ga", 0.0532, 0.194, 0.9928], ["Ga", 0.2452, 0.9525, 0.0059], ["Ga", 0.0473, 0.7249, 0.9979], ["Ga", 0.2252, 0.4959, 0.9992], ["Ga", 0.5032, 0.2625, 0.0074], ["Ga", 0.7332, 0.9851, 0.0012], ["Ga", 0.4643, 0.7956, 0.9976], ["Ga", 0.7197, 0.503, 0.9993], ["Si", 0.83, 0.1563, 0.746], ["N", 0.122, 0.9689, 0.5501], ["O", 0.3439, 0.2077, 0.6637], ["Si", 0.1148, 0.6616, 0.4968], ["O", 0.4909, 0.8133, 0.7961], ["N", 0.0562, 0.2549, 0.9421], ["O", 0.2068, 0.1914, 0.5407], ["O", 0.7782, 0.3617, 0.6834], ["O", 0.6492, 0.4867, 0.8358], ["O", 0.5454, 0.5929, 0.8977], ["O", 0.6494, 0.5569, 0.7628], ["O", 0.6364, 0.2027, 0.4667], ["Si", 0.3377, 0.5786, 0.8047], ["O", 0.7853, 0.8152, 0.5153], ["O", 0.8649, 0.0705, 0.782], ["O", 0.7704, 0.6143, 0.6989], ["O", 0.5807, 0.4566, 0.5496], ["O", 0.547, 0.2506, 0.9591], ["Si", 0.8611, 0.3512, 0.7298], ["O", 0.9153, 0.9542, 0.6583], ["Si", 0.1413, 0.1004, 0.5721], ["Si", 0.7782, 0.6317, 0.6525], ["O", 0.2064, 0.3079, 0.8831], ["O", 0.1692, 0.3928, 0.5641], ["N", 0.4259, 0.6269, 0.5634], ["O", 0.7654, 0.6002, 0.4952], ["Ga", 0.3053, 0.2069, 0.8592], ["O", 0.5576, 0.7704, 0.9489], ["O", 0.9468, 0.1955, 0.8687], ["Si", 0.4917, 0.8704, 0.8398], ["Si", 0.0306, 0.803, 0.8398], ["Si", 0.1177, 0.7731, 0.6934], ["O", 0.3457, 0.2567, 0.5913], ["O", 0.9212, 0.3875, 0.9031], ["Ga", 0.1959, 0.1411, 0.4849], ["Si", 0.3501, 0.0521, 0.8087], ["O", 0.2499, 0.5583, 0.6061], ["O", 0.9316, 0.4571, 0.4732], ["Si", 0.3632, 0.7461, 0.679], ["Si", 0.2724, 0.7394, 0.867], ["O", 0.368, 0.8584, 0.6517], ["Si", 0.8565, 0.4881, 0.9258], ["Si", 0.8281, 0.9227, 0.4915], ["O", 0.2434, 0.3955, 0.9563], ["Si", 0.6623, 0.1562, 0.575], ["Si", 0.6974, 0.7176, 0.5012], ["Si", 0.9023, 0.0827, 0.6716], ["O", 0.6475, 0.6181, 0.6384], ["O", 0.5951, 0.2215, 0.6769], ["N", 0.1691, 0.8265, 0.85], ["O", 0.6355, 0.1597, 0.8986], ["O", 0.9532, 0.7646, 0.8762], ["O", 0.3075, 0.6911, 0.7778], ["Si", 0.1631, 0.9306, 0.5041], ["Si", 0.49, 0.7575, 0.5565], ["O", 0.0268, 0.136, 0.6815], ["N", 0.975, 0.3781, 0.6914], ["Ga", 0.9401, 0.0418, 0.8689], ["O", 0.5189, 0.3768, 0.7849], ["O", 0.5658, 0.9542, 0.6642], ["Si", 0.385, 0.576, 0.6089], ["O", 0.939, 0.8804, 0.7562], ["N", 0.1618, 0.7959, 0.4868], ["O", 0.4208, 0.0461, 0.6138], ["N", 0.3735, 0.8683, 0.4446], ["N", 0.8605, 0.5285, 0.633], ["O", 0.4731, 0.5383, 0.487], ["O", 0.1848, 0.6003, 0.5319], ["O", 0.6697, 0.3741, 0.6231], ["O", 0.3906, 0.8079, 0.8643], ["O", 0.1237, 0.0432, 0.9833], ["Si", 0.8876, 0.5468, 0.5056], ["Si", 0.1728, 0.3223, 0.9267], ["O", 0.2432, 0.2758, 0.4732], ["N", 0.0755, 0.009, 0.8978], ["O", 0.2324, 0.7048, 0.6845], ["Si", 0.2766, 0.712, 0.9563], ["O", 0.8216, 0.4364, 0.9675], ["N", 0.4256, 0.6362, 0.6537], ["O", 0.8512, 0.472, 0.7512], ["O", 0.738, 0.0109, 0.4742], ["N", 0.934, 0.3476, 0.6082], ["O", 0.7842, 0.7698, 0.9269], ["N", 0.3109, 0.9407, 0.774], ["Ga", 0.6583, 0.0806, 0.6667], ["O", 0.6055, 0.7163, 0.5351], ["O", 0.5076, 0.8391, 0.5944], ["Si", 0.5693, 0.3845, 0.5901], ["O", 0.9322, 0.6034, 0.9297], ["Si", 0.6271, 0.4899, 0.8818], ["O", 0.2711, 0.09, 0.7205], ["O", 0.292, 0.9964, 0.5037], ["Si", 0.3359, 0.1503, 0.6216], ["Si", 0.9567, 0.7457, 0.7606], ["O", 0.4736, 0.5823, 0.8089], ["N", 0.9985, 0.1189, 0.5779], ["N", 0.5115, 0.01, 0.475], ["N", 0.3228, 0.841, 0.9764], ["N", 0.9515, 0.2402, 0.7433], ["O", 0.8347, 0.6874, 0.7646], ["Si", 0.2935, 0.2186, 0.7072], ["O", 0.0168, 0.7231, 0.8025], ["Si", 0.1625, 0.5296, 0.5716], ["O", 0.7993, 0.0051, 0.8867], ["O", 0.3926, 0.6318, 0.9532], ["N", 0.007, 0.9499, 0.8287], ["O", 0.1603, 0.8921, 0.7124], ["Si", 0.5275, 0.633, 0.9421], ["N", 0.1764, 0.6403, 0.983], ["N", 0.2492, 0.059, 0.8449], ["O", 0.235, 0.7237, 0.912], ["Si", 0.5745, 0.4974, 0.7966], ["Si", 0.6266, 0.081, 0.4894], ["Si", 0.5385, 0.5442, 0.6532], ["Si", 0.939, 0.2532, 0.9106], ["Si", 0.8978, 0.2128, 0.5952], ["O", 0.6315, 0.0851, 0.5359], ["O", 0.6034, 0.8619, 0.8666], ["N", 0.1036, 0.0236, 0.4705], ["Si", 0.3896, 0.3272, 0.7803], ["O", 0.4643, 0.0027, 0.83], ["Si", 0.9226, 0.4837, 0.5903], ["Si", 0.0417, 0.2568, 0.7052], ["O", 0.3761, 0.2922, 0.7345], ["O", 0.0354, 0.7071, 0.7244], ["O", 0.8369, 0.1811, 0.9344], ["O", 0.5961, 0.5601, 0.9738], ["N", 0.3609, 0.205, 0.8061], ["N", 0.7935, 0.0869, 0.7037], ["Ga", 0.0638, 0.9469, 0.9446], ["O", 0.692, 0.9974, 0.9492], ["O", 0.4135, 0.2104, 0.8979], ["Si", 0.7727, 0.5814, 0.7444], ["Si", 0.9762, 0.9897, 0.7812], ["O", 0.1359, 0.5955, 0.4553], ["Si", 0.5357, 0.2486, 0.9117], ["O", 0.4224, 0.8337, 0.5246], ["O", 0.9404, 0.8786, 0.5893], ["O", 0.2786, 0.6147, 0.8462], ["O", 0.9804, 0.6504, 0.5076], ["O", 0.7467, 0.52, 0.901], ["O", 0.174, 0.2836, 0.7085], ["Si", 0.2788, 0.3148, 0.556], ["Si", 0.7417, 0.0936, 0.9162], ["O", 0.9093, 0.9869, 0.5212], ["Si", 0.4736, 0.9261, 0.6311], ["O", 0.8283, 0.7541, 0.64], ["O", 0.5641, 0.2539, 0.5759], ["Si", 0.8912, 0.3993, 0.6535], ["O", 0.0942, 0.039, 0.7637], ["O", 0.0382, 0.5564, 0.5871], ["Si", 0.381, 0.8075, 0.767], ["Si", 0.1497, 0.9698, 0.858], ["O", 0.3686, 0.402, 0.536], ["Si", 0.6439, 0.3432, 0.6692], ["O", 0.0494, 0.7865, 0.6525], ["O", 0.6663, 0.0781, 0.6122], ["O", 0.6548, 0.7549, 0.4584], ["O", 0.8884, 0.8782, 0.4504], ["Si", 0.9161, 0.7396, 0.9212], ["Si", 0.9336, 0.8398, 0.6349], ["Ga", 0.6625, 0.8494, 0.9141], ["O", 0.5711, 0.3729, 0.896], ["O", 0.2087, 0.1027, 0.6123], ["O", 0.3119, 0.4455, 0.7916], ["O", 0.7533, 0.2712, 0.7506], ["N", 0.4739, 0.4624, 0.6168], ["Si", 0.462, 0.5098, 0.5327], ["O", 0.857, 0.1629, 0.6367], ["O", 0.8672, 0.4875, 0.5476], ["Si", 0.407, 0.9234, 0.4899], ["N", 0.9944, 0.8131, 0.9556], ["Si", 0.2071, 0.9877, 0.742], ["Si", 0.9794, 0.9806, 0.5612], ["O", 0.4145, 0.7824, 0.7216], ["O", 0.7888, 0.2108, 0.5664], ["O", 0.575, 0.4528, 0.6867]]}, "definitions": "The barrier for holes is the channel's valence edge less the insulator's, and that for electrons is the insulator's conduction edge less the channel's. By our own rule, the glass's valence edge passes over one filled level for every 20 anions, which in oxides usually puts it 0.2 to 0.7 eV under the highest, and with nitrogen can put it further. Its conduction edge passes over up to as many empty levels that are spread over fewer than ten atoms.", "notes_on_the_results": {"why_null": "Most of this design's stacks have no gap, so charge can cross their interfaces and pin the line-up. The mean barriers are left null, as are those of each stack with no gap."}, "run_times": ["r²SCAN and HSE06 on the channel's crystal in our DFT code (8 atoms): 91 s on 16 vCPUs (AMD EPYC).", "melt, quench and vibrations of the glass with PET-MAD, 6 runs (119 atoms): 2,761 to 3,071 s each on 4 vCPUs (AMD EPYC).", "r²SCAN relaxation of the glass in our DFT code, 5 runs (119 atoms): 201 to 391 s each on 16 vCPUs (Intel Xeon).", "levels of the glass in our DFT code, once with HSE06 and twice with dielectric-dependent PBE0, 5 runs (119 atoms): 186 to 902 s each on 16 vCPUs (AMD EPYC, Intel Xeon).", "r²SCAN relaxation of the glass in our DFT code, with no result: 1,004 s on 16 vCPUs (Intel Xeon).", "melt and quench of the insulator on the channel with PET-MAD, 10 runs (265 atoms): 810 to 1,502 s each on 16 vCPUs (AMD EPYC, Intel Xeon).", "r²SCAN relaxation of the stack in our DFT code, 10 runs (265 atoms): 335 to 1,090 s each on 16 vCPUs (AMD EPYC, Intel Xeon)."]}